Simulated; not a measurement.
{"material": "P4/mmm TiAlN₂(001) [rock salt (100)] on P6₃/mmc NiSb(10-10)", "family": "joints between two conductors", "design": {"substrate": "NiSb", "film": "TiAlN2", "fit": 1}, "method": "One abrupt interface between two stoichiometric slabs in vacuum, at 0 K, with the film strained to the substrate. Indices are on the axes of each space group's standard setting. Each crystal was relaxed beforehand in r²SCAN+rVV10 in VASP. The learned potential PET-MAD ranked its faces and endings, and with D3 chose the arrangement, and but for magnetic metals and some other magnets set the film's thinning and inner displacements and each slab's far face, which DFT holds as they are. r²SCAN+rVV10 in our DFT code (PAW, 480 eV, dipole correction) relaxed up to 6 Å on each side of the interface, and the same atoms of each slab alone, for up to three pairs of endings. The values are those of the pair with the highest work of separation less the cost of its two cuts, which is the potential's less what the bare slabs gain in DFT.", "check_against_measurements": {"summary": "The works were compared with published values for 30 pairs. The 6 pairs of solid elements, whose values rest on estimated surface energies, were 0.27 J/m² off (root mean square), but the 24 of a metal on a carbide, nitride or boride, mostly measured as liquid drops and then raised by 28% (the median by which the solid metals' calculated surface energies exceed their liquids' measured surface tensions), were 1.3 J/m² too high on average, and their differences hardly beat predicting none (1.15 against 1.26 J/m²). The work functions of 41 faces, nearly all of elements, were 0.31 eV off, and 0.11 eV too low on average. Works between other compounds, and the distance, are unchecked. About a fifth of the library was added after this comparison: most of its magnets, ordered alloys and semimetals, every crystal of over 24 atoms, and those with Pr, Nd or a noble gas.", "properties": {"work of separation": {"bar": "missed, with an error in a change of 1.18 J/m², against a bar of 0.45 and 1.44 for predicting no change", "least_change_taken_as_resolved": "1.45 J/m²"}, "contact potential": {"bar": "missed, with an error in a change of 0.41 eV, against a bar of 0.30 and 0.82 for predicting no change", "least_change_taken_as_resolved": "0.45 eV"}}}, "warnings": ["Under this face, TiAlN₂'s ordered cell has planes with unlike shares of Al and Ti, where a random alloy's are alike. So its bare levels and the values belong to this ordering and ending, and needn't be the alloy's.", "TiAlN₂ is a small ordered cell, which stands for a crystal whose mixed atoms are usually disordered.", "Nothing tests how far the two crystals would react in time, or whether this interface could be grown. Other faces, endings or oxygen contents can give very different values."], "substrate": {"formula": "NiSb", "space_group": "P6_3/mmc", "lattice_lengths_A": [3.915, 3.915, 5.102], "face": "(10-10)", "cells_in_the_ending": 1, "outer_planes_before_relaxing": "Sb, Ni₂ at 1.1 Å, Sb at 2.3 Å", "on_the_relaxed_bare_face": "each element's outermost atom lies at a depth of 0.0 Å for Sb and 1.2 Å for Ni", "bare_work_function_eV": 4.74}, "film": {"formula": "TiAlN2", "space_group": "P4/mmm", "lattice_lengths_A": [2.923, 2.923, 4.207], "face": "(001)", "cells_in_the_ending": 1, "outer_planes_before_relaxing": "TiN, AlN at 2.1 Å", "on_the_relaxed_bare_face": "each element's outermost atom lies at a depth of 0.0 Å for N, 0.1 Å for Ti and 2.1 Å for Al", "note": "The lattice lengths are the unstrained crystal's, and the bare levels the strained film's.", "bare_work_function_eV": 1.69}, "fit": "7 cells of TiAlN₂(001) on 3 of NiSb(10-10), with [210] along [1-21-3], in 59.9 Å² and 132 atoms; the film is strained by +3.7% and −3.4% in the plane and +0.4% along its normal", "values": {"work_of_separation_J_per_m2": 1.43, "shortest_distance_across_A": 2.81, "contact_potential_eV": -3.06}, "standard_errors": {}, "definitions": {"work_of_separation_J_per_m2": "The energy to part the interface into two relaxed slabs, with the film still strained.", "shortest_distance_across_A": "The shortest distance between an atom of the substrate and one of the film.", "contact_potential_eV": "The film's work function less the substrate's, on the bare faces that join."}, "search": ["the learned potential PET-MAD, with D3's dispersion, relaxed 32 placings of 2 pairs of endings, and has a work of separation of 1.43 J/m² for this one", "NiSb ends, before relaxing and in one cell of its face, in Sb, Ni₂ at 1.1 Å, Sb at 2.3 Å", "TiAlN₂ ends, before relaxing and in one cell of its face, in TiN, AlN at 2.1 Å", "TiAlN₂'s indices are on its ordered cell's axes, and its (001) is the (100) face of its parent rock salt"], "other_endings": ["in the same DFT with TiAlN₂ ending in AlN, TiN at 2.1 Å, which ranks 0.54 J/m² behind: contact potential −2.13 eV and work of separation 0.90 J/m², with a bare work function of 2.61 eV for TiAlN₂ and Al–Sb nearest across (its joined cell's furthest atom, of Al, moved 0.36 Å)"], "bonding": "shortest distance across 2.81 Å (Ti–Sb, the film's atom first); contacts within 1.17 times their covalent radii and 0.7 Å of both atoms' shortest: Ti–Sb 10.0 per nm² at 2.81–3.03 Å", "structure": {"cell_A": [[3.915, 5.102, 0.0], [-7.83, 5.102, 0.0], [0.0, 0.0, 38.4]], "symbols": "Sb Ni Ni Sb Sb Ni Ni Sb Sb Ni Ni Sb Sb Ni Ni Sb Sb Ni Ni Sb Sb Ni Ni Sb Sb Ni Ni Sb Sb Ni Ni Sb Sb Ni Ni Sb Sb Ni Ni Sb Sb Ni Ni Sb Sb Ni Ni Sb Al N Ti N Al N Ti N Al N Ti N Al N Ti N Al N Ti N Al N Ti N Al N Ti N Al N Ti N Al N Ti N Al N Ti N Al N Ti N Al N Ti N Al N Ti N Al N Ti N Al N Ti N Al N Ti N Al N Ti N Al N Ti N Al N Ti N Al N Ti N Al N Ti N", "substrate_atoms": 48, "positions_from_the_learned_potential_A": [[-3.91, 6.38, 6.55], [-1.96, 5.13, 7.72], [-1.96, 7.62, 7.71], [-3.92, 3.83, 8.64], [-1.96, 6.38, 9.91], [-0.0, 5.09, 10.99], [-3.91, 2.56, 10.99], [-1.96, 8.93, 12.11], [-3.91, 6.38, 13.24], [-1.96, 5.11, 14.36], [-1.95, 7.65, 14.36], [-3.91, 3.83, 15.46], [-1.95, 6.38, 16.66], [-3.87, 5.09, 17.73], [-3.89, 7.65, 17.66], [-5.92, 3.91, 18.7], [0.0, 1.27, 6.55], [-5.87, 5.13, 7.72], [-5.87, 7.62, 7.71], [-3.92, 8.93, 8.64], [-5.87, 6.38, 9.91], [-3.92, 5.09, 10.99], [-3.91, 7.66, 10.99], [1.96, 3.83, 12.11], [0.0, 1.28, 13.24], [-5.87, 5.11, 14.37], [-5.87, 7.65, 14.35], [-3.92, 8.92, 15.42], [-5.84, 6.34, 16.67], [3.88, 5.1, 17.62], [0.03, 2.56, 17.62], [1.97, 3.82, 18.73], [0.0, 6.38, 6.55], [1.96, 5.13, 7.72], [-1.96, 2.52, 7.71], [-0.0, 3.83, 8.64], [1.96, 6.38, 9.91], [-3.92, 10.2, 10.99], [0.0, 2.56, 10.99], [-1.96, 3.83, 12.11], [0.0, 6.38, 13.24], [1.96, 5.11, 14.35], [-1.96, 2.55, 14.37], [0.01, 3.83, 15.42], [-1.98, 1.31, 16.67], [-0.01, 5.1, 17.68], [-0.04, 7.67, 17.73], [-1.9, 3.76, 18.7], [0.05, 1.3, 31.76], [2.28, 5.3, 31.85], [2.29, 5.3, 29.69], [0.05, 1.29, 29.68], [0.05, 1.29, 27.6], [2.29, 5.3, 27.6], [2.29, 5.31, 25.51], [0.05, 1.29, 25.54], [0.05, 1.3, 23.41], [2.29, 5.3, 23.44], [2.28, 5.27, 21.33], [0.05, 1.29, 21.38], [-2.74, 2.02, 31.76], [-0.51, 6.03, 31.85], [-0.51, 6.03, 29.69], [-2.74, 2.02, 29.68], [-2.74, 2.02, 27.6], [-0.51, 6.03, 27.6], [-0.51, 6.03, 25.51], [-2.75, 2.02, 25.54], [-2.76, 2.04, 23.41], [-0.51, 6.02, 23.45], [-0.51, 6.01, 21.4], [-2.76, 1.98, 21.43], [-1.63, 7.86, 31.76], [-3.31, 6.76, 31.85], [-3.3, 6.76, 29.69], [-1.63, 7.85, 29.68], [-1.62, 7.85, 27.6], [-3.3, 6.76, 27.6], [-3.3, 6.76, 25.51], [-1.63, 7.86, 25.53], [-1.61, 7.88, 23.42], [-3.31, 6.77, 23.45], [-3.31, 6.78, 21.4], [-1.59, 7.82, 21.49], [-4.42, 8.58, 31.76], [1.73, 2.39, 31.85], [1.73, 2.39, 29.69], [-4.42, 8.58, 29.68], [-4.42, 8.58, 27.6], [1.73, 2.39, 27.6], [1.73, 2.39, 25.51], [-4.42, 8.58, 25.53], [-4.42, 8.6, 23.44], [1.72, 2.39, 23.44], [1.73, 2.41, 21.33], [-4.39, 8.58, 21.49], [0.61, 4.21, 31.76], [-1.07, 3.12, 31.85], [-1.07, 3.12, 29.69], [0.61, 4.21, 29.68], [0.61, 4.21, 27.6], [-1.07, 3.12, 27.6], [-1.07, 3.11, 25.51], [0.61, 4.21, 25.53], [0.61, 4.2, 23.44], [-1.08, 3.1, 23.45], [-1.07, 3.09, 21.33], [0.56, 4.22, 21.49], [-2.18, 4.94, 31.76], [-3.87, 3.85, 31.85], [-3.86, 3.85, 29.69], [-2.19, 4.94, 29.68], [-2.18, 4.94, 27.6], [-3.86, 3.85, 27.6], [-3.86, 3.85, 25.51], [-2.19, 4.94, 25.53], [-2.2, 4.92, 23.42], [-3.86, 3.85, 23.44], [-3.86, 3.84, 21.11], [-2.22, 4.98, 21.49], [-4.98, 5.67, 31.76], [-6.66, 4.58, 31.85], [-6.66, 4.57, 29.69], [-4.98, 5.67, 29.68], [-4.98, 5.67, 27.6], [-6.66, 4.57, 27.6], [-6.66, 4.58, 25.51], [-4.98, 5.67, 25.54], [-4.97, 5.65, 23.4], [-6.65, 4.59, 23.45], [-6.66, 4.6, 21.33], [-4.97, 5.71, 21.43]], "relaxed_positions_A": [[-3.91, 6.38, 6.55], [-1.96, 5.13, 7.72], [-1.96, 7.62, 7.71], [-3.92, 3.83, 8.64], [-1.96, 6.38, 9.91], [-0.0, 5.09, 10.99], [-3.91, 2.56, 10.99], [-1.96, 8.93, 12.11], [-3.91, 6.38, 13.24], [-1.96, 5.1, 14.35], [-1.95, 7.65, 14.35], [-3.91, 3.83, 15.47], [-1.95, 6.38, 16.64], [-3.87, 5.08, 17.71], [-3.9, 7.64, 17.67], [-5.89, 3.85, 18.7], [0.0, 1.27, 6.55], [-5.87, 5.13, 7.72], [-5.87, 7.62, 7.71], [-3.92, 8.93, 8.64], [-5.87, 6.38, 9.91], [-3.92, 5.09, 10.99], [-3.91, 7.66, 10.99], [1.96, 3.83, 12.11], [0.0, 1.28, 13.24], [-5.87, 5.11, 14.36], [-5.87, 7.65, 14.36], [-3.91, 8.93, 15.44], [-5.85, 6.36, 16.67], [3.91, 5.09, 17.65], [0.02, 2.57, 17.65], [1.97, 3.83, 18.73], [0.0, 6.38, 6.55], [1.96, 5.13, 7.72], [-1.96, 2.52, 7.71], [-0.0, 3.83, 8.64], [1.96, 6.38, 9.91], [-3.92, 10.2, 10.99], [0.0, 2.56, 10.99], [-1.96, 3.83, 12.11], [0.0, 6.38, 13.24], [1.96, 5.1, 14.35], [-1.96, 2.55, 14.36], [0.0, 3.83, 15.45], [-1.97, 1.3, 16.67], [0.0, 5.11, 17.67], [-0.04, 7.67, 17.71], [-1.92, 3.8, 18.7], [0.04, 1.3, 31.8], [2.28, 5.31, 31.89], [2.28, 5.3, 29.73], [0.04, 1.29, 29.72], [0.05, 1.29, 27.64], [2.28, 5.3, 27.64], [2.28, 5.31, 25.53], [0.04, 1.29, 25.57], [0.04, 1.29, 23.41], [2.29, 5.3, 23.45], [2.29, 5.27, 21.3], [0.04, 1.29, 21.4], [-2.75, 2.03, 31.8], [-0.52, 6.03, 31.89], [-0.51, 6.03, 29.73], [-2.75, 2.02, 29.72], [-2.75, 2.02, 27.64], [-0.51, 6.03, 27.64], [-0.51, 6.03, 25.54], [-2.76, 2.02, 25.57], [-2.77, 2.06, 23.4], [-0.51, 6.02, 23.46], [-0.51, 6.01, 21.35], [-2.76, 2.0, 21.42], [-1.63, 7.86, 31.8], [-3.32, 6.76, 31.89], [-3.31, 6.76, 29.73], [-1.63, 7.85, 29.72], [-1.63, 7.85, 27.64], [-3.31, 6.76, 27.64], [-3.31, 6.76, 25.54], [-1.63, 7.85, 25.57], [-1.61, 7.87, 23.43], [-3.32, 6.77, 23.46], [-3.32, 6.78, 21.35], [-1.6, 7.82, 21.5], [-4.43, 8.58, 31.8], [1.72, 2.39, 31.89], [1.72, 2.39, 29.73], [-4.43, 8.58, 29.72], [-4.43, 8.58, 27.64], [1.72, 2.39, 27.64], [1.72, 2.38, 25.53], [-4.43, 8.58, 25.56], [-4.43, 8.58, 23.44], [1.71, 2.39, 23.45], [1.71, 2.42, 21.3], [-4.4, 8.58, 21.49], [0.6, 4.21, 31.8], [-1.08, 3.12, 31.89], [-1.07, 3.12, 29.73], [0.6, 4.21, 29.72], [0.6, 4.21, 27.64], [-1.07, 3.12, 27.64], [-1.08, 3.11, 25.53], [0.6, 4.21, 25.56], [0.6, 4.21, 23.44], [-1.09, 3.1, 23.46], [-1.08, 3.11, 21.31], [0.57, 4.21, 21.5], [-2.19, 4.94, 31.8], [-3.88, 3.85, 31.89], [-3.87, 3.85, 29.73], [-2.19, 4.94, 29.72], [-2.19, 4.94, 27.64], [-3.87, 3.85, 27.64], [-3.87, 3.85, 25.55], [-2.19, 4.94, 25.57], [-2.22, 4.92, 23.42], [-3.87, 3.85, 23.48], [-3.87, 3.84, 20.96], [-2.23, 4.97, 21.49], [-4.99, 5.67, 31.8], [-6.67, 4.58, 31.89], [-6.67, 4.57, 29.73], [-4.99, 5.67, 29.72], [-4.99, 5.67, 27.64], [-6.67, 4.57, 27.64], [-6.66, 4.58, 25.53], [-4.99, 5.67, 25.57], [-4.97, 5.63, 23.4], [-6.65, 4.59, 23.46], [-6.66, 4.58, 21.31], [-4.98, 5.69, 21.42]], "largest_force_eV_per_A": 0.036}, "run_times": ["structure search with the learned potential PET-MAD and D3 (132 atoms): 223 s on 16 vCPUs (AMD EPYC).", "r²SCAN+rVV10 relaxation of a slab in our DFT code, 5 runs (48 to 132 atoms): 20 to 418 s each on 16 vCPUs (AMD EPYC, Intel Xeon).", "r²SCAN+rVV10 single point of a slab in our DFT code, 5 runs (48 to 132 atoms): 55 to 329 s each on 16 vCPUs (AMD EPYC, Intel Xeon)."]}